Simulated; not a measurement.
{"formula": "MoRuP2", "space_group": "P6_3/mmc", "property": "optical response and colour of a metal", "method": {"name": "r²SCAN", "program": "dft", "known_error": "In our tests on 21 metals, its reflectance near 633 nm missed the measured one by 4 percentage points in the median, but by 19 to 28 in copper, TiN and AuAl₂, and in an earlier test by 38 in VN."}, "notes": ["The spectrum is that of independent particles, without local fields or spin–orbit coupling. The free electrons' damping isn't calculated, but taken as 0.1 eV. The transitions between bands are smeared by 0.1 eV, and their lifetimes, which would smooth peaks and dips, are left out.", "A reflectance is a flat surface's at normal incidence, and the colour is that of its mirror reflection in daylight. They and ε are means over polarisations. The film is free-standing and has that mean ε, and the sunlight is AM1.5G. The sphere is far smaller than the wavelength, and a value for a range is a mean over photon energy.", "The lowest plasmon is taken as the first energy at which ε₁ rises through zero with an ε₂ under 2, or under 5 if that zero is sharp. The strongest peak of energy loss can lie far higher. Over 8 eV ε₁ often grazes zero, so the plasmon can be many eV wide, and another zero could have counted. Its energy hasn't been tested against measurement."], "values": {"unscreened_plasma_energy_of_free_electrons_eV": 2.83, "least_unscreened_plasma_energy_over_polarisations_eV": 2.7, "polarisation_of_plasmon_and_onset": "none, as they are those of the mean ε", "lowest_plasmon_eV": 22.39, "interband_onset_eV": null, "reflectance_percent": {"450 nm": 48, "550 nm": 50, "633 nm": 50, "650 nm": 51}, "permittivity_at_633_nm": {"ε1": 6.2, "ε2": 19}, "interband_ε2": {"0.5 eV": 75, "0.75 eV": 44, "1 eV": 31, "1.25 eV": 17, "1.5 eV": 17, "2 eV": 18, "3 eV": 18, "5 eV": 12}, "colour_CIELAB": {"L*": 76, "a*": -1, "b*": 2, "C*": 2}, "sunlight_absorbed_by_an_opaque_piece_percent": 47, "daylight_through_a_10_nm_film_percent": 22, "width_of_hyperbolic_range_eV": 0.0, "absorption_of_a_small_sphere_in_water_um2_per_um3": {"400 to 700 nm": 12, "700 to 1350 nm": 5.1}, "mean_interband_ε2_from_800_to_2500_nm": 33}, "structure": {"cell": {"a": 3.34, "c": 11.811}, "sites": [["Mo", "2b", 0, 0, 0.25], ["Ru", "2a", 0, 0, 0], ["P", "4f", "1/3", "2/3", 0.1211]], "relaxed_in": "r²SCAN", "starting_structure": "a calculated one from the Alexandria database"}, "ground_state": {"method": "r²SCAN", "program": "dft", "energy_above_hull_meV_per_atom": 95, "magnetic_order": "none"}, "notes_on_the_results": {"notes": ["The free electrons' plasma energy is 2.83 eV (2.9 across c and 2.7 along c). The mean ε₁ first rises through zero at 1.21 eV, but with an ε₂ of 19 that is too damped to count as a plasmon. The lowest zero that is sharp, or has little loss, is the plasmon at 22.39 eV.", "Up to 8 eV, the mean ε₂ of the transitions between bands has local peaks of 26 at 1.7 eV and 14 at 6.2 eV. It is already over 1 at 0.3 eV, the lowest energy that is looked at, so no onset is given. A clear window, in which it stays under 1 just above the plasmon, is looked for only where the plasmon lies under 5 eV.", "At 633 nm, depending on the polarisation, it reflects 51% across c and 47% along c, a contrast of 4 points.", "Between 0.5 and 5 eV, a small sphere of it in water absorbs with its most prominent peak at 4.20 eV, where its cross-section for each volume is 34 μm² per μm³ and ε is 2.8 + 7.4i for the polarisation that absorbs most. The sphere's plasmon needs ε₁ near −3.5 and a small ε₂.", "From 6.29 eV to 6.81 eV, ε₁ is negative for one polarisation and positive for another, and that is the widest of several such stretches. But to count as hyperbolic it has to be larger in size than ε₂ in both, and no such range is 0.05 eV wide. Within that stretch it comes nearest at 6.48 eV, where ε is 2.1 + 12i across c and −5.9 + 15i along c."]}, "run_times": {"this_property": ["r²SCAN single point with independent-particle optics (8 atoms, 676 k-points, 98 bands, k·p interpolation between the k-points): 45 s on 4 vCPUs (AMD EPYC)."]}}